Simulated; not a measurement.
{"formula": "MnFe(PO4)2", "space_group": "Pmc2_1", "property": "band gap", "method": {"name": "HSE06, without phonons or spin–orbit coupling", "program": "dft", "known_error": "In our tests on 44 magnetic insulators of 3d metals, HSE06 missed the measured gap, mostly an edge of absorption, by 0.7 eV on average, and was usually too wide."}, "notes": ["Excitations within a partly filled d shell can absorb light far below this gap.", "Coordinates of k are in the reciprocal axes of the conventional cell.", "The remaining notes are on the crystal's structure and ground state.", "r²SCAN+U can choose the wrong magnetic order, or give one to a crystal that really has none."], "values": {"band_gap_eV": 2.88, "gap_type": "direct", "valence_top_at": "zone-boundary point k = (0, 0.5, 0.5)", "conduction_bottom_at": "zone-boundary point k = (0, 0.5, 0.5)", "least_direct_gap_eV": 2.88, "sizes_of_the_largest_moments_within_atomic_spheres_μB": {"Fe": 4.02, "Mn": 3.28}}, "structure": {"cell": {"a": 5.86, "b": 4.799, "c": 9.739}, "sites": [["Mn", "2a", 0, 0.1716, 0], ["Fe", "2b", 0.5, 0.3088, 0.4406], ["P", "2a", 0, 0.3513, 0.3136], ["P", "2b", 0.5, 0.1411, 0.1249], ["O", "2a", 0, 0.0355, 0.3385], ["O", "2a", 0, 0.3977, 0.1583], ["O", "2b", 0.5, 0.0803, 0.2772], ["O", "2b", 0.5, 0.4512, 0.0986], ["O", "4c", 0.206, 0.4964, 0.3835], ["O", "4c", 0.2971, -0.0087, 0.0508]], "relaxed_in": "r²SCAN+U (U = 1.7 eV on Mn and 2.5 eV on Fe)", "starting_structure": "a calculated one from the Materials Project"}, "ground_state": {"method": "r²SCAN+U", "program": "dft", "energy_above_hull_meV_per_atom": 11, "band_gap_eV": 1.49, "magnetic_order": "antiferromagnetic"}, "run_times": {"this_property": ["HSE06 single point with band energies (24 atoms, 32 k-points, bands at 1 k-point, spin-polarised): 78 s on 16 vCPUs (AMD EPYC)."]}}